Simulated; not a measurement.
{"formula": "NdTaO4", "space_group": "P2/c", "property": "electric field gradients and quadrupole couplings", "method": {"name": "r²SCAN", "program": "our DFT code", "known_error": "In our tests on 74 crystals, 83 quadrupole couplings of various elements lay typically 10% from the measured ones, and within 25% four times in five, though small ones can be far off."}, "notes": ["The gradients are for atoms at rest. Vzz is the tensor's principal value of largest size. A coupling is the size of eQVzz/h, for the isotope's tabulated quadrupole moment Q (Stone, IAEA, INDC(NDS)-0833, 2021). A site's number counts its element's sites in the structure's order.", "Spin–orbit coupling is left out, which can move the gradients at and beside Ta. In our tests it moved some heavy elements' by next to nothing, and Bi's in Bi₂Se₃ by over half.", "Any hyperfine field from the 4f moments of Nd is left out.", "The remaining notes are on the crystal's structure and ground state.", "Nd is calculated as trivalent, with its 4f electrons held in the core, so their moment and levels are left out. Its PAW file is pslibrary's, regenerated with an added f projector that was set by agreement with VASP.", "The gap in r²SCAN is usually too narrow, but the 4f levels that are left out, above all Pr's and Tb's, can really lie inside a wide gap, and make the real one narrower still.", "The ground state's values with spin–orbit coupling are our DFT code's without it, plus the changes that VASP finds in r²SCAN, since our DFT code can't add it with our PAW files that hold 4f electrons in the core."], "caution": "Some of these results are doubtful; see the notes after them.", "values": {"sites": {"Nd": {"Vzz_1e21_V_per_m2": null}, "Ta": {"Vzz_1e21_V_per_m2": -28.3, "asymmetry": 0.25, "isotope": "181Ta", "quadrupole_coupling_size_MHz": 2169, "highest_NQR_line_MHz": 462}, "O1": {"Vzz_1e21_V_per_m2": -1.15, "asymmetry": 0.71, "Vzz_axis": "at 71° to its shortest bond (to Ta)", "isotope": "17O", "quadrupole_coupling_size_MHz": 0.714, "highest_NQR_line_MHz": 0.198}, "O2": {"Vzz_1e21_V_per_m2": -1.87, "asymmetry": 0.94, "Vzz_axis": "at 75° to its shortest bond (to Ta)", "isotope": "17O", "quadrupole_coupling_size_MHz": 1.16, "highest_NQR_line_MHz": 0.309}}}, "structure": {"cell": {"a": 5.249, "b": 5.609, "c": 5.436, "beta": 96.68}, "sites": [["Nd", "2e", 0, 0.2357, 0.25], ["Ta", "2f", 0.5, 0.6875, 0.25], ["O", "4g", 0.2574, 0.0935, 0.6107], ["O", "4g", 0.2752, 0.4384, 0.9903]], "relaxed_in": "r²SCAN", "starting_structure": "a calculated one from the Materials Project"}, "ground_state": {"method": "r²SCAN", "program": "our DFT code", "energy_above_hull_meV_per_atom": 0, "magnetic_order_without_4f_moments": "none"}, "notes_on_the_results": {"notes": ["In 10²¹ V/m², Vzz comes out as −6.54 (asymmetry 0.15) at Nd. That isn't given as a value, since the 4f electrons are frozen as a round shell, which leaves out their own gradient.", "By Löwdin's projections, O1's p orbital along the axis of Vzz holds 1.67 electrons, and the two across it 1.63 each on average; O2's p orbital along the axis of Vzz holds 1.69 electrons, and the two across it 1.66 each on average. These counts move charge from anions to cations, so they compare only between sites with like neighbours, and to about 0.03 electron. In our tests an imbalance of under 0.2 electron followed the gradient poorly.", "Where the asymmetry is near 1, Vzz's sign and axis say little."]}, "run_times": {"this_property": ["Our DFT code, r²SCAN single point with electric field gradients (12 atoms, 224 k-points): 16 s on 4 vCPUs (AMD EPYC).", "Our DFT code, r²SCAN single point (12 atoms, 224 k-points): 22 s on 4 vCPUs (AMD EPYC).", "Together these used 2.5 vCPU-minutes."]}}